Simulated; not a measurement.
{"formula": "La2Pd2GeP", "space_group": "P-6m2", "property": "optical response and colour of a metal", "method": {"name": "r²SCAN", "program": "dft", "known_error": "In our tests on 21 metals, its reflectance near 633 nm missed the measured one by 4 percentage points in the median, but by 19 to 28 in copper, TiN and AuAl₂, and in an earlier test by 38 in VN."}, "notes": ["The spectrum is that of independent particles, without local fields or spin–orbit coupling. The free electrons' damping isn't calculated, but taken as 0.1 eV. The transitions between bands are smeared by 0.1 eV, and their lifetimes, which would smooth peaks and dips, are left out.", "A reflectance is a flat surface's at normal incidence, and the colour is that of its mirror reflection in daylight. They and ε are means over polarisations. The film is free-standing and has that mean ε, and the sunlight is AM1.5G. The sphere is far smaller than the wavelength, and a value for a range is a mean over photon energy. The dip is the lowest clear local minimum from 390 to 750 nm, and its place is only rough.", "r²SCAN misplaces the f levels of La, so the transitions from or to them are unreliable.", "The lowest plasmon is taken as the first energy at which ε₁ rises through zero with an ε₂ under 2, or under 5 if that zero is sharp. The strongest peak of energy loss can lie far higher. Over 8 eV ε₁ often grazes zero, so the plasmon can be many eV wide, and another zero could have counted. Its energy hasn't been tested against measurement."], "values": {"unscreened_plasma_energy_of_free_electrons_eV": 3.12, "least_unscreened_plasma_energy_over_polarisations_eV": 1.18, "polarisation_of_plasmon_and_onset": "across c", "lowest_plasmon_eV": 13.76, "interband_onset_eV": null, "reflectance_percent": {"450 nm": 38, "550 nm": 38, "633 nm": 42, "650 nm": 43}, "permittivity_at_633_nm": {"ε1": 2.5, "ε2": 13}, "dip_in_reflectance": {"wavelength_nm": 520, "reflectance_percent": 34}, "interband_ε2": {"0.5 eV": 7.5, "0.75 eV": 24, "1 eV": 34, "1.25 eV": 23, "1.5 eV": 15, "2 eV": 13, "3 eV": 9.6, "5 eV": 8.1}, "colour_CIELAB": {"L*": 69, "a*": 6, "b*": 2, "C*": 6}, "sunlight_absorbed_by_an_opaque_piece_percent": 52, "daylight_through_a_10_nm_film_percent": 40, "width_of_hyperbolic_range_eV": 0.21, "absorption_of_a_small_sphere_in_water_um2_per_um3": {"400 to 700 nm": 17, "700 to 1350 nm": 7.3}, "mean_interband_ε2_from_800_to_2500_nm": 22}, "structure": {"cell": {"a": 4.309, "c": 8.266}, "sites": [["La", "2g", 0, 0, 0.2427], ["Pd", "1c", "1/3", "2/3", 0], ["Pd", "1f", "2/3", "1/3", 0.5], ["Ge", "1d", "1/3", "2/3", 0.5], ["P", "1e", "2/3", "1/3", 0]], "relaxed_in": "r²SCAN", "starting_structure": "a calculated one from the Open Quantum Materials Database"}, "ground_state": {"method": "r²SCAN", "program": "dft", "energy_above_hull_meV_per_atom": 11, "magnetic_order": "none"}, "notes_on_the_results": {"notes": ["The free electrons' plasma energy is 3.12 eV (3.7 across c and 1.2 along c). The plasmon is given for light polarised across c, where the crystal conducts best. That polarisation's ε₁ first rises through zero at 0.60 eV, but with an ε₂ of 21 that is too damped to count as a plasmon. The lowest zero that is sharp, or has little loss, is the plasmon at 13.76 eV.", "Up to 8 eV, the mean ε₂ of the transitions between bands has local peaks of 34 at 1.0 eV and 13 at 3.6 eV. For light polarised across c, the ε₂ of the transitions between bands is already over 1 at 0.3 eV, the lowest energy that is looked at, so no onset is given. A clear window, in which it stays under 1 just above the plasmon, is looked for only where the plasmon lies under 5 eV.", "At 633 nm, by axis, ε is 2.5 + 9.9i across c and 2.4 + 20i along c. Depending on the polarisation, it reflects 38% across c and 52% along c, a contrast of 14 points.", "Between 0.5 and 5 eV, a small sphere of it in water absorbs with its most prominent peak at 2.26 eV, where its cross-section for each volume is 19 μm² per μm³ and ε is −0.03 + 8.8i for the polarisation that absorbs most. By 5 eV that cross-section has risen further, to 54. The sphere's plasmon needs ε₁ near −3.5 and a small ε₂.", "From 0.3 eV, the lowest energy that is looked at, to 0.51 eV the crystal is hyperbolic: ε₁ is negative for one polarisation and positive for another, and in both larger in size than ε₂. The loss matters least at 0.30 eV, where ε is −107 + 67i across c and 13 + 5.0i along c. Its upper end is set by the negative ε₁, and just beyond it ε is −18 + 20i across c."]}, "run_times": {"this_property": ["r²SCAN single point with independent-particle optics (6 atoms, 600 k-points, 111 bands, k·p interpolation between the k-points): 91 s on 4 vCPUs (AMD EPYC)."]}}